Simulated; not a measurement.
{"formula": "SnIr3Te5", "space_group": "P2/m", "property": "relaxed structure and formation energy", "method": {"name": "r²SCAN", "program": "our DFT code", "known_error": "On compounds other than oxides and halides in our tests, it missed measured formation enthalpies by 0.06 eV per atom and volumes by 1.6% on average. Its competing phases and elements may have used any of our builds. Put on one zero, their energies agreed within 0.13 meV per atom in nine of ten, but about one magnetic run in fifty ended in another state."}, "notes": ["A learned potential took the relaxation's first steps, and DFT finished it. No distortion of lower symmetry was looked for, except any that an order of spins or orbitals brings, so the crystal may be unstable against one.", "The values with spin–orbit coupling rest on a further run, with no atom moved. All the others leave it out. In our tests on six compounds, our DFT code and VASP differed by 0.01 eV per atom on average in the coupling's effect on the formation energy.", "The hull is built from a list of measured and predicted phases of these elements, in the same method. Most of those were relaxed by a learned potential and then loosely by DFT, which in a few left the potential's cell as it was.", "In our tests the cohesive energies of 22 transition metals missed by 0.4 eV per atom on average, and a compound carries its elements' errors in proportion.", "The states at the Fermi level are averaged over about 0.1 eV.", "A label such as Ir1 counts that element's sites, in the structure's order.", "Our list of phases has no other structure of this formula, so none was compared."], "structure": {"cell": {"a": 6.453, "b": 4.08, "c": 16.243, "beta": 91.05}, "sites": [["Sn", "2m", 0.3557, 0, 0.2567], ["Ir", "1a", 0, 0, 0], ["Ir", "1h", 0.5, 0.5, 0.5], ["Ir", "2m", 0.0071, 0, 0.663], ["Ir", "2n", 0.4981, 0.5, 0.1655], ["Te", "2m", 0.367, 0, 0.9266], ["Te", "2m", 0.3813, 0, 0.5953], ["Te", "2n", 0.1307, 0.5, 0.0947], ["Te", "2n", 0.1318, 0.5, 0.4257], ["Te", "2n", 0.1409, 0.5, 0.7564]], "relaxed_in": "r²SCAN", "before_relaxation": {"source": "a calculated one from the Alexandria database", "space_group": "P2/m", "cell": {"a": 6.488, "b": 4.114, "c": 16.296, "beta": 91.01}, "sites": [["Sn", "2m", 0.3553, 0, 0.2562], ["Ir", "1a", 0, 0, 0], ["Ir", "1h", 0.5, 0.5, 0.5], ["Ir", "2m", 0.0072, 0, 0.6628], ["Ir", "2n", 0.4988, 0.5, 0.1649], ["Te", "2m", 0.367, 0, 0.9265], ["Te", "2m", 0.3814, 0, 0.595], ["Te", "2n", 0.1301, 0.5, 0.0945], ["Te", "2n", 0.1321, 0.5, 0.4255], ["Te", "2n", 0.1407, 0.5, 0.7561]]}}, "values": {"formation_energy_eV_per_atom": -0.353, "energy_above_hull_meV_per_atom": 12, "cohesive_energy_eV_per_atom": 4.35, "band_gap_eV": 0.0, "states_at_fermi_level_per_eV_per_atom": 0.4, "unenhanced_sommerfeld_coefficient_mJ_per_K2_per_mol_of_atoms": 0.94, "density_g_per_cm3": 10.36, "volume_Å3_per_atom": 23.75, "magnetic_order": "none", "formation_energy_with_spin_orbit_eV_per_atom": -0.333, "band_gap_with_spin_orbit_eV": 0.0, "states_at_fermi_level_with_spin_orbit_per_eV_per_atom": 0.43, "dimensions_of_bonding": 3, "is_polar": false, "nearest_neighbours_Å": {"Ir–Te": 2.62, "Sn–Ir": 2.69}, "neighbours": {"Sn": "3 Ir (2 at 2.69 and 1 at 2.70 Å) and 4 Te (1 at 2.92, 1 at 3.50 and 2 at 3.61 Å) [SnTe₄, all to one side, with angles of 66, 69, 114 and 145°; 4 more Te at 3.73 to 3.80 Å]", "Ir1 and Ir2": "6 Te at 2.65 to 2.68 Å [IrTe₆ octahedron, angles 81 to 99°]", "Ir3": "5 Te (2 at 2.64, 1 at 2.67 and 2 at 2.68 Å) and 1 Sn at 2.70 Å", "Ir4": "4 Te (1 at 2.62, 1 at 2.63 and 2 at 2.68 Å) and 2 Sn at 2.69 Å [IrTe₄, with angles of 89, 93, 99 and 177°]", "Te1 and Te5": "3 Ir at 2.63 to 2.68 Å and 1 Te at 2.91 to 3.01 Å", "Te2": "3 Ir (1 at 2.67 and 2 at 2.68 Å) and 1 Sn at 2.92 Å", "Te3": "3 Ir (1 at 2.62 and 2 at 2.68 Å), 1 Te at 3.01 Å and 2 Sn at 3.61 Å", "Te4": "3 Ir (2 at 2.64 and 1 at 2.65 Å) and 1 Te at 2.98 Å"}, "lowest_mixture_of_other_formulas": [{"formula": "IrTe2", "space_group": "Pnma", "share_of_atoms": 0.667, "formation_energy_eV_per_atom": -0.346, "structure_is_from": "the Materials Project"}, {"formula": "Sn3Ir2Te3", "space_group": "R-3", "share_of_atoms": 0.296, "formation_energy_eV_per_atom": -0.454, "structure_is_from": "the Materials Project"}, {"formula": "Ir", "share_of_atoms": 0.037}], "energy_above_that_mixture_meV_per_atom": 12}, "notes_on_the_results": {"notes": ["Through its 4 Te, Sn shares edges with 3 Ir, and corners with 2 Sn (Sn–Te–Sn 69°) and 6 Ir. Through its 4 to 6 Te, each Ir shares edges with 0 to 2 Sn and 0 to 2 Ir, and corners with 0 to 6 Sn and 6 to 8 Ir (Ir–Te–Ir 99 to 123°).", "The formation energy is relative to grey Sn, fcc Ir and trigonal Te.", "The IrTe₂ in the mixture lies 37 meV per atom below a measured form, which is in space group P-3m1 (COD 9009106).", "The relaxed crystal is itself among the listed phases, one from Alexandria.", "No lower state came from starting with parallel or opposed spins."]}, "run_times": {"relaxation_and_ground_state": ["The learned potential PET-MAD, first guess at the structure, which DFT may not use (18 atoms): 16 s on 4 vCPUs (Intel Xeon).", "Our DFT code, r²SCAN single point, 15 runs: from 20 s (18 atoms, 84 k-points, light settings) to 2.8 min (36 atoms, 48 k-points, spin-polarised, light settings) on 4 vCPUs, summing to 17 min.", "Our DFT code, r²SCAN relaxation (18 atoms, 96 k-points, 7 steps): 49 s on 16 vCPUs (Intel Xeon).", "Our DFT code, r²SCAN single point with band energies (18 atoms, 100 k-points, bands at 153 k-points): 1.8 min on 4 vCPUs (Intel Xeon 6975P-C).", "Our DFT code, r²SCAN single point with density of states (18 atoms, 70 k-points, 560-point k-mesh for the density of states): 3.0 min on 4 vCPUs (Intel Xeon Platinum 8175M).", "Our DFT code, r²SCAN+SOC single point with density of states (18 atoms, 70 k-points, 560-point k-mesh for the density of states): 2.1 min on 16 vCPUs (Intel Xeon 6975P-C).", "Together these used 2.3 vCPU-hours."]}}